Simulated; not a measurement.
{"series": "Guests making the same hops into vacancies of amorphous Ru₅₀Ta₅₀, in which only the guest changes", "guest": "Zn", "host": "amorphous Ru₅₀Ta₅₀", "what": "One Zn atom on a site of Ru or Ta, hopping into a vacancy of that site's element beside it. A real glass needn't diffuse by vacancies, which can close up, above all when it's warm.", "method": "Plane-wave PAW DFT in our DFT code, in neutral cells at the host's own lattice, with a Gaussian smearing of 0.1 eV and no vibrational terms. r²SCAN relaxed the atoms to about 0.025 eV/Å, and ran climbing-image elastic bands to 0.06, at the one k-point (¼, ¼, ¼) and without the program's default test that a top has only one unstable direction. Its energies are single points with a search for lower electronic states, on a shifted 2×2×2 mesh, with a smooth cutoff centred on 510 eV, and are extrapolated to no smearing. PBEsol and RPBE have the same structures, scaled to the host's volume in that functional, with no relaxation or search of their own, so a very low barrier can come out negative. They start from r²SCAN's state, or for a foreign guest from V to Ni afresh, with a moment on it.", "search": "The learned potential PET-MAD-S 1.6 tried 24 random vacancies, each with up to three of its nearest like atoms. 15 stayed open at both ends of a hop with a barrier, and each took its easiest such hop. r²SCAN ran 12 of them for the host's own atom, and these are among those that it confirmed. So they aren't a fair sample of all its sites, and probably favour that atom over a guest. A guest starts from that atom's band. The potential also relaxed three bowed paths for it, and r²SCAN ran the lowest that went another way, if that was about as low. Other neighbours' hops, and the vacancy's way back round the guest, weren't tried.", "definitions": "The substitution energy is that of exchanging a host atom for the guest, with both elements as reservoirs. It and the binding count from any lower state to which the host relaxed once its atom was put back (host_settled_by_eV). A vacancy's formation energy is against its own element too. The binding is positive where the guest makes the vacancy cheaper to form. The barrier is the path's top over its start. The activation over the host's own atom is the guest's barrier, less that atom's on the same hop and less the binding. An element's reference is its crystal, relaxed in each functional: hexagonal close-packed Zn; hexagonal close-packed Ru; body-centred cubic Ta. A rate is (kT/h) exp(−barrier/kT), with that prefactor assumed, for a guest that is already at the start. It ignores the hop back, and so is no rate of diffusion. Neighbours lie within 0.45 Å of the sum of the two covalent radii. Charges and volumes are Bader's, and are null where the program warned of unstable basins at or beside the guest, and for Be, whose charges proved erratic. Moments are Hirshfeld's, and in a host that is otherwise no magnet a small one on the cell alone may be an artefact. atoms_near lists those within 3.6 Å of the guest, by their x, y and z from it in Å. band is at the one k-point, and gives each image's distance of the guest from its start in Å, and its energy in eV. Of the other bands, an unfinished one was usually stopped as too high, so its top is no saddle, and one to no well ends under 0.05 eV below its top. band's_warnings are the program's own codes. estimated_change_at_a_relaxed_volume_eV comes from the pressures and the bulk modulus, and isn't included in any value.", "lab_check": "This missed its check. In 14 cases in glasses of metals alone, changes between guests in the main method's mean activation over the host's own atom were set against those in measured activation energies of diffusion (Hahn et al., 1987; Dörner and Mehrer, 1991; Sharma et al., 1994; Faupel et al., 2003). They were off by a mean of 0.28 eV, or 99% of their measured size, and 3 of the 6 over 0.3 eV had the right sign. No barrier, binding, substitution energy or vacancy's energy was checked by itself.", "known_errors": "Sites differ, and one guest's barriers in one host scatter by a median 60% of their mean. A missed path leaves a barrier too high. Twice as many bowed paths from another seed moved 48 barriers by a mean of 0.000 eV (0.0% of their mean size). Going from the one k-point to the mesh moved 1309 barriers of voids and vacancies by a mean of 0.05 eV (5% of their mean size), and a 3×3×3 mesh then moved 16 voids' barriers by a mean of 0.02 eV (1% of their mean size). VASP's r²SCAN, on the same structures, differed from 23 barriers by a mean of 0.005 eV (0.5% of their mean size). The test of a top's order left 13 voids' barriers unchanged, 12 of them in metallic glasses. Three more, in trial cells of nitrides, gave no comparison, as the repeat found a lower start. No larger cell was tried.", "the_host": {"cells": "3 periodic cells with no surface, chosen from four or five for a low energy and no strong Bragg peak, though so small a cell can be partly ordered or demixed. Learned potentials quenched them from the melt (NEP89, under 1 GPa, at about 9 K/ps; PET-MAD-S 1.6 at about 60 and 70 K/ps). The learned PET-MAD-S 1.6 annealed each briefly and kept whichever of 550 or more local disturbances, swaps of unlike atoms among them, lowered it, and r²SCAN relaxed it to about zero stress. Such a glass can still settle further, and a deposited film can be more porous, less pure or crystalline.", "atoms_in_a_cell": {"Ru": 50, "Ta": 50}, "in_r²SCAN_without_spin": {"density_g_cm3": 14.5, "one_cell's_rough_bulk_modulus_GPa": 250, "states_at_the_Fermi_level_per_eV_and_atom": 0.72, "mean_Bader_charges_e": {"Ru": -1.0, "Ta": 1.0}}}, "over_the_hops": {"on_Ru_sites": {"substitution_energy_eV": {"count": 2, "mean": {"r²SCAN": 0.15, "PBEsol": 0.14, "RPBE": 0.26}, "r²SCAN's_range": [0.11, 0.2], "r²SCAN's_standard_error": 0.04, "methods'_agreement_beyond_0.05_eV": {"on_each_member's_sign": {"agree": 2, "disagree": 0}, "on_each_pair's_order": {"agree": 1, "disagree": 0}}}, "binding_to_the_vacancy_eV": {"count": 2, "mean": {"r²SCAN": -0.2, "PBEsol": -0.12, "RPBE": -0.12}, "r²SCAN's_range": [-0.37, -0.03], "r²SCAN's_standard_error": 0.17, "methods'_agreement_beyond_0.05_eV": {"on_each_member's_sign": {"agree": 1, "disagree": 0, "too_close_to_tell": 1}, "on_each_pair's_order": {"agree": 1, "disagree": 0}}}, "barrier_eV": {"count": 2, "mean": {"r²SCAN": 0.46, "PBEsol": 0.49, "RPBE": 0.4}, "r²SCAN's_range": [0.12, 0.79], "r²SCAN's_standard_error": 0.34, "methods'_agreement_beyond_0.05_eV": {"on_each_member's_sign": {"agree": 2, "disagree": 0}, "on_each_pair's_order": {"agree": 1, "disagree": 0}}}, "activation_over_the_host's_own_atom_eV": {"count": 2, "mean": {"r²SCAN": -0.05, "PBEsol": -0.05, "RPBE": -0.1}, "r²SCAN's_range": [-0.37, 0.27], "r²SCAN's_standard_error": 0.32, "methods'_agreement_beyond_0.05_eV": {"on_each_member's_sign": {"agree": 2, "disagree": 0}, "on_each_pair's_order": {"agree": 1, "disagree": 0}}}}, "on_Ta_sites": {"substitution_energy_eV": {"count": 2, "mean": {"r²SCAN": 0.59, "PBEsol": 0.64, "RPBE": 0.6}, "r²SCAN's_range": [0.2, 0.97], "r²SCAN's_standard_error": 0.39, "methods'_agreement_beyond_0.05_eV": {"on_each_member's_sign": {"agree": 2, "disagree": 0}, "on_each_pair's_order": {"agree": 1, "disagree": 0}}}, "binding_to_the_vacancy_eV": {"count": 2, "mean": {"r²SCAN": 0.03, "PBEsol": 0.01, "RPBE": 0.05}, "r²SCAN's_range": [0.0, 0.06], "r²SCAN's_standard_error": 0.03, "methods'_agreement_beyond_0.05_eV": {"on_each_member's_sign": {"agree": 0, "disagree": 0, "too_close_to_tell": 2}, "on_each_pair's_order": {"agree": 0, "disagree": 0, "too_close_to_tell": 1}}}, "barrier_eV": {"count": 2, "mean": {"r²SCAN": 0.24, "PBEsol": 0.14, "RPBE": 0.23}, "r²SCAN's_range": [0.23, 0.26], "r²SCAN's_standard_error": 0.01, "methods'_agreement_beyond_0.05_eV": {"on_each_member's_sign": {"agree": 2, "disagree": 0}, "on_each_pair's_order": {"agree": 0, "disagree": 0, "too_close_to_tell": 1}}}, "activation_over_the_host's_own_atom_eV": {"count": 2, "mean": {"r²SCAN": -0.62, "PBEsol": -0.61, "RPBE": -0.6}, "r²SCAN's_range": [-0.98, -0.26], "r²SCAN's_standard_error": 0.36, "methods'_agreement_beyond_0.05_eV": {"on_each_member's_sign": {"agree": 2, "disagree": 0}, "on_each_pair's_order": {"agree": 1, "disagree": 0}}}}}, "hops": [{"hop": 1, "cell": 1, "between_sites_of": "Ru", "barrier_eV": {"r²SCAN": 0.12, "PBEsol": 0.26, "RPBE": 0.14}, "end_over_start_eV": {"r²SCAN": -0.87, "PBEsol": -0.83, "RPBE": -0.86}, "substitution_energy_eV": {"r²SCAN": 0.11, "PBEsol": 0.1, "RPBE": 0.23}, "binding_to_the_vacancy_eV": {"r²SCAN": -0.37, "PBEsol": -0.26, "RPBE": -0.27}, "activation_over_the_host's_own_atom_eV": {"r²SCAN": 0.27, "PBEsol": 0.27, "RPBE": 0.21}, "barrier_of_the_host's_own_atom_eV": {"r²SCAN": 0.21, "PBEsol": 0.24, "RPBE": 0.19}, "vacancy's_formation_energy_with_no_guest_eV": {"r²SCAN": 2.15, "PBEsol": 2.3, "RPBE": 2.03}, "barrier_in_VASP_on_the_same_structures_eV": {"r²SCAN": 0.11}, "log10_of_the_hop's_rate_per_s": {"100 °C": {"r²SCAN": 11.3, "PBEsol": 9.4, "RPBE": 11.0, "spread": 1.9}, "400 °C": {"r²SCAN": 12.3, "PBEsol": 11.2, "RPBE": 12.1, "spread": 1.1}}, "in_r²SCAN": {"with_no_vacancy": {"distance_from_the_site_Å": 0.1, "neighbours": {"Ru": {"count": 5, "shortest_Å": 2.51, "mean_Å": 2.69}, "Ta": {"count": 6, "shortest_Å": 2.61, "mean_Å": 2.79}}, "charge_e": -0.22, "volume_Å³": 12.4, "moment_μB": 0.0}, "at_the_start": {"neighbours": {"Ru": {"count": 5, "shortest_Å": 2.49, "mean_Å": 2.81}, "Ta": {"count": 6, "shortest_Å": 2.6, "mean_Å": 2.8}}, "charge_e": -0.26, "volume_Å³": 14.1, "moment_μB": 0.0, "atoms_near": "Ru -1.93 -1.23 -0.99; Ta 0.19 2.40 0.97; Ru 2.24 -1.07 -0.81; Ru -1.15 -1.84 1.61; Ta 1.68 -0.55 2.07; Ta 0.03 -0.83 -2.69; Ta 1.72 1.66 -1.60; Ta 0.17 -2.86 -0.28; Ta -2.56 0.74 1.12; Ru -0.55 0.51 3.01; Ru 2.68 1.43 0.72"}, "at_the_top": {"neighbours": {"Ru": {"count": 3, "shortest_Å": 2.45, "mean_Å": 2.81}, "Ta": {"count": 7, "shortest_Å": 2.6, "mean_Å": 2.91}}, "charge_e": -0.26, "volume_Å³": 15.0, "moment_μB": 0.0, "atoms_near": "Ru -1.64 -1.75 -0.50; Ta 0.63 2.02 1.52; Ta 0.41 -1.28 -2.33; Ta 2.14 1.21 -1.16; Ta -2.25 0.39 1.63; Ru 2.51 -1.38 -0.36; Ta 1.85 -0.87 2.32; Ru -0.79 -2.17 2.07; Ta 0.49 -3.18 0.17; Ta -0.28 1.65 -2.82; Ru 0.45 3.16 -1.02; Ru 3.15 1.11 1.16; Ta -2.55 0.00 -2.47; Ru -0.18 0.17 3.55"}, "moving_most_across_the_top": "the guest", "at_the_end": {"neighbours": {"Ru": {"count": 5, "shortest_Å": 2.59, "mean_Å": 2.79}, "Ta": {"count": 5, "shortest_Å": 2.68, "mean_Å": 2.81}}, "charge_e": -0.28, "volume_Å³": 14.4, "moment_μB": 0.0}, "jump_Å": 2.45, "neighbours_left_behind": 7, "other_atoms_that_moved_over_1_Å": [], "band": [[0.0, 0.0], [0.2, 0.03], [0.7, 0.14], [1.3, -0.08], [1.9, -0.55], [2.2, -0.74], [2.5, -0.81]], "moved_with_spin": false, "rise_in_the_cell's_pressure_from_start_to_top_GPa": 0.22, "estimated_change_at_a_relaxed_volume_eV": {"barrier": 0.01}}}, {"hop": 2, "cell": 1, "between_sites_of": "Ta", "barrier_eV": {"r²SCAN": 0.23, "PBEsol": 0.13, "RPBE": 0.21}, "end_over_start_eV": {"r²SCAN": -0.28, "PBEsol": -0.3, "RPBE": -0.26}, "substitution_energy_eV": {"r²SCAN": 0.2, "PBEsol": 0.31, "RPBE": 0.26}, "binding_to_the_vacancy_eV": {"r²SCAN": 0.0, "PBEsol": 0.0, "RPBE": 0.03}, "activation_over_the_host's_own_atom_eV": {"r²SCAN": -0.26, "PBEsol": -0.34, "RPBE": -0.3}, "barrier_of_the_host's_own_atom_eV": {"r²SCAN": 0.49, "PBEsol": 0.47, "RPBE": 0.48}, "vacancy's_formation_energy_with_no_guest_eV": {"r²SCAN": 2.5, "PBEsol": 2.61, "RPBE": 2.3}, "log10_of_the_hop's_rate_per_s": {"100 °C": {"r²SCAN": 9.8, "PBEsol": 11.2, "RPBE": 10.0, "spread": 1.4}, "400 °C": {"r²SCAN": 11.5, "PBEsol": 12.2, "RPBE": 11.5, "spread": 0.7}}, "in_r²SCAN": {"with_no_vacancy": {"distance_from_the_site_Å": 0.3, "neighbours": {"Ru": {"count": 6, "shortest_Å": 2.65, "mean_Å": 2.83}, "Ta": {"count": 6, "shortest_Å": 2.62, "mean_Å": 2.92}}, "charge_e": -0.1, "volume_Å³": 13.5, "moment_μB": 0.0}, "at_the_start": {"neighbours": {"Ru": {"count": 6, "shortest_Å": 2.68, "mean_Å": 2.81}, "Ta": {"count": 5, "shortest_Å": 2.62, "mean_Å": 2.85}}, "charge_e": -0.09, "volume_Å³": 13.8, "moment_μB": 0.0, "atoms_near": "Ta 1.74 -0.42 -1.91; Ru -2.63 -0.47 0.24; Ta -1.16 0.89 2.24; Ru -1.74 2.07 -0.21; Ru 1.44 -2.29 -0.01; Ru -0.95 -2.06 -1.73; Ta -1.05 -2.52 1.01; Ru 0.40 -1.14 2.69; Ru 2.30 1.89 0.36; Ta -1.60 0.24 -2.53; Ta 0.39 2.31 -1.90; Ta 0.35 3.34 0.71; Ru 3.48 -0.29 0.01"}, "at_the_top": {"neighbours": {"Ru": {"count": 5, "shortest_Å": 2.55, "mean_Å": 2.66}, "Ta": {"count": 4, "shortest_Å": 2.72, "mean_Å": 3.0}}, "charge_e": 0.1, "volume_Å³": 14.1, "moment_μB": 0.0, "atoms_near": "Ru -0.55 -1.54 1.97; Ru 1.42 2.08 -0.67; Ru 2.45 -0.33 -0.97; Ru 0.46 -2.52 -0.89; Ta -2.28 0.69 1.31; Ru 0.26 1.82 2.04; Ta 0.49 -0.57 -2.71; Ta -0.75 3.09 0.00; Ta -1.96 -2.64 0.15; Ru -2.67 1.82 -1.11"}, "moving_most_across_the_top": "the guest", "at_the_end": {"neighbours": {"Ru": {"count": 6, "shortest_Å": 2.55, "mean_Å": 2.73}, "Ta": {"count": 4, "shortest_Å": 2.83, "mean_Å": 3.02}}, "charge_e": 0.13, "volume_Å³": 13.7, "moment_μB": 0.0}, "jump_Å": 3.21, "neighbours_left_behind": 8, "other_atoms_that_moved_over_1_Å": [], "band": [[0.0, 0.0], [0.1, 0.1], [0.4, 0.2], [1.1, 0.28], [1.3, 0.29], [1.9, 0.26], [2.3, 0.16], [2.9, -0.08], [3.2, -0.24]], "moved_with_spin": false, "rise_in_the_cell's_pressure_from_start_to_top_GPa": -0.37, "estimated_change_at_a_relaxed_volume_eV": {"barrier": -0.03}}}, {"hop": 3, "cell": 2, "between_sites_of": "Ru", "barrier_eV": {"r²SCAN": 0.79, "PBEsol": 0.72, "RPBE": 0.66}, "end_over_start_eV": {"r²SCAN": 0.47, "PBEsol": 0.49, "RPBE": 0.47}, "substitution_energy_eV": {"r²SCAN": 0.2, "PBEsol": 0.19, "RPBE": 0.29}, "binding_to_the_vacancy_eV": {"r²SCAN": -0.03, "PBEsol": 0.01, "RPBE": 0.03}, "activation_over_the_host's_own_atom_eV": {"r²SCAN": -0.37, "PBEsol": -0.36, "RPBE": -0.41}, "barrier_of_the_host's_own_atom_eV": {"r²SCAN": 1.19, "PBEsol": 1.08, "RPBE": 1.04}, "vacancy's_formation_energy_with_no_guest_eV": {"r²SCAN": 2.29, "PBEsol": 2.21, "RPBE": 2.06}, "log10_of_the_hop's_rate_per_s": {"100 °C": {"r²SCAN": 2.2, "PBEsol": 3.1, "RPBE": 3.9, "spread": 1.7}, "400 °C": {"r²SCAN": 7.2, "PBEsol": 7.7, "RPBE": 8.2, "spread": 1.0}}, "in_r²SCAN": {"with_no_vacancy": {"distance_from_the_site_Å": 0.1, "neighbours": {"Ru": {"count": 5, "shortest_Å": 2.51, "mean_Å": 2.66}, "Ta": {"count": 7, "shortest_Å": 2.77, "mean_Å": 2.9}}, "charge_e": -0.18, "volume_Å³": 12.9, "moment_μB": 0.0}, "at_the_start": {"neighbours": {"Ru": {"count": 4, "shortest_Å": 2.63, "mean_Å": 2.69}, "Ta": {"count": 7, "shortest_Å": 2.78, "mean_Å": 2.9}}, "charge_e": -0.26, "volume_Å³": 14.5, "moment_μB": 0.0, "atoms_near": "Ru -0.86 -0.92 -2.31; Ru -0.10 0.22 2.62; Ru -1.91 1.47 -1.31; Ru 1.73 -1.59 1.43; Ta 2.38 1.15 0.84; Ta 0.53 -2.61 -0.80; Ta -2.63 -0.92 -0.35; Ta 0.14 2.83 -0.22; Ta 0.86 1.20 -2.58; Ta -2.11 1.67 1.27; Ta -0.94 -2.39 1.76"}, "at_the_top": {"neighbours": {"Ru": {"count": 3, "shortest_Å": 2.58, "mean_Å": 2.69}, "Ta": {"count": 5, "shortest_Å": 2.63, "mean_Å": 2.87}}, "charge_e": -0.07, "volume_Å³": 14.9, "moment_μB": 0.0, "atoms_near": "Ru 0.71 -1.57 1.92; Ru -1.93 -0.62 -1.62; Ta 1.33 1.28 1.87; Ta -0.45 1.51 -2.12; Ta -0.79 -2.60 -0.14; Ru 1.49 2.43 -0.57; Ta -1.00 2.83 0.54; Ru -1.18 0.32 2.90; Ta 2.16 -2.46 -0.27; Ru 0.01 -2.37 -2.59; Ru -3.11 1.68 -0.56"}, "moving_most_across_the_top": "the guest", "at_the_end": {"neighbours": {"Ru": {"count": 4, "shortest_Å": 2.7, "mean_Å": 2.81}, "Ta": {"count": 7, "shortest_Å": 2.72, "mean_Å": 2.87}}, "charge_e": -0.28, "volume_Å³": 14.8, "moment_μB": 0.0}, "jump_Å": 2.92, "neighbours_left_behind": 7, "other_atoms_that_moved_over_1_Å": [], "band": [[0.0, 0.0], [0.1, 0.09], [0.6, 0.42], [1.4, 0.77], [2.2, 0.5], [2.6, 0.37], [2.6, 0.44], [2.8, 0.56], [2.9, 0.57], [2.9, 0.44], [2.9, 0.37]], "moved_with_spin": false, "rise_in_the_cell's_pressure_from_start_to_top_GPa": 0.11, "estimated_change_at_a_relaxed_volume_eV": {"barrier": 0.0}}}, {"hop": 4, "cell": 3, "between_sites_of": "Ta", "barrier_eV": {"r²SCAN": 0.26, "PBEsol": 0.15, "RPBE": 0.24}, "end_over_start_eV": {"r²SCAN": -0.46, "PBEsol": -0.6, "RPBE": -0.42}, "substitution_energy_eV": {"r²SCAN": 0.97, "PBEsol": 0.97, "RPBE": 0.93}, "binding_to_the_vacancy_eV": {"r²SCAN": 0.06, "PBEsol": 0.02, "RPBE": 0.06}, "activation_over_the_host's_own_atom_eV": {"r²SCAN": -0.98, "PBEsol": -0.89, "RPBE": -0.9}, "barrier_of_the_host's_own_atom_eV": {"r²SCAN": 1.18, "PBEsol": 1.02, "RPBE": 1.07}, "vacancy's_formation_energy_with_no_guest_eV": {"r²SCAN": 3.33, "PBEsol": 3.53, "RPBE": 3.11}, "log10_of_the_hop's_rate_per_s": {"100 °C": {"r²SCAN": 9.4, "PBEsol": 10.9, "RPBE": 9.7, "spread": 1.5}, "400 °C": {"r²SCAN": 11.2, "PBEsol": 12.0, "RPBE": 11.4, "spread": 0.8}}, "in_r²SCAN": {"with_no_vacancy": {"distance_from_the_site_Å": 0.3, "neighbours": {"Ru": {"count": 7, "shortest_Å": 2.66, "mean_Å": 2.76}, "Ta": {"count": 3, "shortest_Å": 2.75, "mean_Å": 2.95}}, "charge_e": 0.16, "volume_Å³": 12.8, "moment_μB": 0.0}, "at_the_start": {"neighbours": {"Ru": {"count": 8, "shortest_Å": 2.66, "mean_Å": 2.83}, "Ta": {"count": 4, "shortest_Å": 2.73, "mean_Å": 3.07}}, "charge_e": 0.14, "volume_Å³": 13.4, "moment_μB": 0.0, "atoms_near": "Ru 1.09 0.44 -2.38; Ru -2.56 0.05 0.86; Ru -1.29 2.39 0.01; Ru -2.04 -0.79 -1.63; Ta 1.52 -0.17 2.26; Ru 0.94 -2.44 1.00; Ru 0.81 -2.13 -1.80; Ta 2.78 -1.09 -0.47; Ru -0.92 1.30 2.57; Ru 2.76 1.38 -0.05; Ta 0.95 2.64 1.66; Ta -1.38 1.56 -2.51; Ru -1.38 -1.58 2.64; Ta 1.14 2.92 -1.41"}, "at_the_top": {"neighbours": {"Ru": {"count": 6, "shortest_Å": 2.46, "mean_Å": 2.64}, "Ta": {"count": 3, "shortest_Å": 3.17, "mean_Å": 3.27}}, "charge_e": 0.23, "volume_Å³": 14.2, "moment_μB": 0.0, "atoms_near": "Ru 1.98 -1.16 0.88; Ru -1.32 0.90 -1.93; Ru -1.84 1.51 0.80; Ru -0.61 -0.20 2.54; Ru 1.63 -0.73 -1.93; Ru 1.52 1.93 -1.90; Ta 2.15 1.25 1.96; Ta -0.38 -1.80 -2.77; Ta 1.17 -3.03 -0.73; Ru -0.31 3.48 -0.22; Ta -3.45 0.08 -0.67"}, "moving_most_across_the_top": "the guest", "at_the_end": {"neighbours": {"Ru": {"count": 7, "shortest_Å": 2.62, "mean_Å": 2.77}, "Ta": {"count": 5, "shortest_Å": 2.91, "mean_Å": 3.11}}, "charge_e": 0.19, "volume_Å³": 13.4, "moment_μB": 0.0}, "jump_Å": 3.24, "neighbours_left_behind": 9, "other_atoms_that_moved_over_1_Å": [], "band": [[0.0, 0.0], [0.3, 0.03], [0.6, 0.04], [1.0, 0.15], [1.7, 0.34], [2.1, 0.24], [2.9, -0.24], [3.2, -0.35]], "moved_with_spin": false, "rise_in_the_cell's_pressure_from_start_to_top_GPa": -0.39, "estimated_change_at_a_relaxed_volume_eV": {"barrier": -0.02}}}], "run_times": ["r²SCAN relaxations and elastic bands in our DFT code, for a hop into a vacancy, 4 runs (99 atoms): 35 to 49 s each on one H200.", "searches for lower electronic states, and single points in r²SCAN, PBEsol and RPBE, in our DFT code, 7 runs (99 to 100 atoms): 46 to 170 s each on one H200.", "a search for paths on the learned potential PET-MAD-S 1.6, 4 runs (99 atoms): 324 to 382 s each on 4 vCPUs (Intel Xeon).", "r²SCAN relaxations and elastic bands in our DFT code, for a hop into a vacancy, 4 runs (99 atoms): 737 to 2,119 s each on 16 vCPUs (AMD EPYC 9755, Intel Xeon, Intel Xeon 6975P-C).", "searches for lower electronic states, and single points in r²SCAN, PBEsol and RPBE, in our DFT code, 8 runs (99 to 100 atoms): 1,879 to 9,017 s each on 16 vCPUs (AMD EPYC 9755, Intel Xeon, Intel Xeon 6975P-C).", "r²SCAN relaxations in our DFT code, of a guest on the host's site, 4 runs (100 atoms): 291 to 589 s each on 8 vCPUs (Intel Xeon).", "r²SCAN relaxation of an element's crystal in our DFT code, 3 runs (1 to 2 atoms): 9 to 12 s each on 8 vCPUs (AMD EPYC).", "PBEsol relaxation of an element's crystal in our DFT code, 3 runs (1 to 2 atoms): 6 to 9 s each on 8 vCPUs (AMD EPYC).", "RPBE relaxation of an element's crystal in our DFT code, 3 runs (1 to 2 atoms): 7 to 9 s each on 8 vCPUs (AMD EPYC)."]}